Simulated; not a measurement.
{"formula": "SrGa2Te4", "space_group": "Cccm", "property": "lattice thermal conductivity", "of": {"temperature_K": 300}, "method": {"name": "the phonons' Boltzmann equation with three-phonon, four-phonon and isotope scattering, and wave-like tunnelling between branches, on forces from r²SCAN+rVV10", "program": "The DFT code, phono3py 4.13 and FourPhonon 1.3, with our own scripts for the force constants", "known_error": "In our test of r²SCAN near 300 K on 44 crystals that are bonded in three dimensions, it lay typically 13% above single crystals' measured values and 50% above polycrystals', and one in ten was off by a factor of 2."}, "notes": ["The conductivity is a mean over directions, for the perfect lattice as it is at 0 K, whether or not that survives to this temperature.", "The force constants were fitted to the forces in 100 randomly displaced supercells, with Born charges found by perturbation theory with r²SCAN.", "The strongest bonds set the cubic forces' share, which says little of a loosely held atom.", "The carriers' medians are weighted by the heat that each mode carries, and that of the free path needn't be the product of the other two. These medians follow whichever modes still carry the heat, so more scattering can raise them.", "Branches are counted from the lowest at each wavevector.", "The phonons' mesh has 550 wavevectors, and a listed mode's share of the heat is that of all its equivalent wavevectors together. The modes nearest Γ also stand for the longer waves that the mesh misses, so their shares, and those of the lowest frequencies, depend on the mesh.", "Tunnelling between branches is in the conductivity, and is left out of the shares of the heat and of the medians.", "The grains' walls are taken to scatter every phonon. The values by axis within one grain have the bulk crystal's tunnelling.", "An element's sites are numbered in the order in which the structure lists them.", "Wavevectors q are in the reciprocal axes of the conventional cell.", "The values leave out spin–orbit coupling.", "The remaining notes are on the crystal's structure and ground state.", "Without spin–orbit coupling, a narrow gap in r²SCAN+rVV10 of a compound of Sb, Te, Hg or Tl can be too wide as well as too narrow.", "With spin–orbit coupling a gap in r²SCAN+rVV10 is usually too narrow, so it needn't be nearer the real one than the gap without."], "caution": "The crystal's structure or ground state is in some doubt; see the notes after the results.", "structure": {"cell": {"a": 6.727, "b": 11.659, "c": 11.711}, "sites": [["Sr", "4a", 0, 0, 0.25], ["Ga", "8l", 0.0012, 0.2582, 0], ["Te", "8k", 0.25, 0.25, 0.1739], ["Te", "8l", 0.2377, 0.9236, 0]], "relaxed_in": "r²SCAN+rVV10", "starting_structure": "a measured one from the Crystallography Open Database"}, "values": {"conductivity_W_per_m_K": 1.9, "conductivity_by_axis_W_per_m_K": {"a": 2.7, "b": 1.4, "c": 1.4}, "isotopically_pure_conductivity_W_per_m_K": 1.9, "conductivity_in_100_nm_grains_W_per_m_K": 1.3, "conductivity_by_axis_within_one_100_nm_grain_W_per_m_K": {"a": 1.9, "b": 1.1, "c": 1.0}, "frequency_below_which_heat_is_carried_in_100_nm_grains_cm-1": {"50%": 39, "90%": 104}, "percent_of_heat_by_the_lowest_three_branches_in_100_nm_grains": 50, "lattice_thermal_diffusivity_mm2_per_s": 1.5, "isochoric_heat_capacity_MJ_per_m3_K": 1.22, "heat_carriers": {"median_free_path_nm": 27, "median_speed_km_per_s": 1.6, "median_lifetime_ps": 15, "percent_of_heat_capacity_that_carries_half_the_heat": 1.5}, "frequency_below_which_heat_is_carried_cm-1": {"50%": 33, "90%": 89}, "percent_of_heat_by_frequency_cm-1": {"0 to 20": 26, "20 to 40": 37, "40 to 60": 15, "60 to 80": 8, "80 to 100": 6, "100 to 120": 2, "120 to 140": 1, "140 to 160": 0, "160 to 180": 0, "180 to 200": 3, "over 200": 2}, "percent_of_heat_by_branch": {"1": 18, "2": 22, "3": 21, "4": 5, "5": 6, "6": 2, "7 to 42": 25}, "modes_that_carry_the_most_heat": [{"branch": 3, "at": "q = (1/11, 0, 0)", "equivalent_wavevectors": 2, "frequency_cm-1": 16, "speed_km_per_s": 3.5, "lifetime_ps": 150, "percent_of_heat": 5.2}, {"branch": 2, "at": "q = (1/11, 0, 1/5)", "equivalent_wavevectors": 4, "frequency_cm-1": 15, "speed_km_per_s": 2.0, "lifetime_ps": 87, "percent_of_heat": 2.0}, {"branch": 3, "at": "q = (1/11, 0, 1/5)", "equivalent_wavevectors": 4, "frequency_cm-1": 22, "speed_km_per_s": 3.0, "lifetime_ps": 37, "percent_of_heat": 1.9}, {"branch": 3, "at": "q = (1/11, 1/5, 1/5)", "equivalent_wavevectors": 8, "frequency_cm-1": 27, "speed_km_per_s": 2.9, "lifetime_ps": 20, "percent_of_heat": 1.8}, {"branch": 2, "at": "q = (0, 0, 1/5)", "equivalent_wavevectors": 2, "frequency_cm-1": 10, "speed_km_per_s": 1.8, "lifetime_ps": 150, "percent_of_heat": 1.8}, {"branch": 2, "at": "q = (1/11, 1/5, 0)", "equivalent_wavevectors": 4, "frequency_cm-1": 14, "speed_km_per_s": 1.9, "lifetime_ps": 80, "percent_of_heat": 1.7}, {"branch": 1, "at": "q = (1/11, 0, 0)", "equivalent_wavevectors": 2, "frequency_cm-1": 8, "speed_km_per_s": 1.7, "lifetime_ps": 200, "percent_of_heat": 1.6}, {"branch": 3, "at": "q = (0, 0, 1/5)", "equivalent_wavevectors": 2, "frequency_cm-1": 17, "speed_km_per_s": 3.0, "lifetime_ps": 45, "percent_of_heat": 1.5}], "heat_capacity_weighted_anharmonic_linewidth_percent_of_frequency": 1.4, "cubic_forces_at_classical_thermal_displacements_percent_of_harmonic": 19, "four_phonon_percent_of_heat_carrying_phonons_scattering": 8, "tunnelling_percent_of_conductivity": 4}, "ground_state": {"method": "r²SCAN+rVV10", "program": "dft", "energy_above_hull_meV_per_atom": 0, "magnetic_order": "none"}, "notes_on_the_results": {"notes": ["The conductivity would be 9% higher without four-phonon scattering, and 1% lower in the relaxation-time approximation.", "Our own correction for the longest sound waves, which phono3py's mesh samples poorly, gives 10% of the conductivity.", "Tunnelling isn't calculated again for the mean values without four-phonon scattering, with one isotope of each element and in grains, but is held at 0.08 W/(m K).", "By the fitted force constants, the lowest optical mode at Γ is 36 cm⁻¹, moving the atoms mostly along b, with 77% of its kinetic energy on Te (48% on Te2 and 29% on Te1) and 23% on Ga; and the lowest mode of the waves that double the cell, at q = (0, 0, 1/2), is 21 cm⁻¹, moving the atoms mostly along b, with 71% of its kinetic energy on Te (36% on Te2 and 35% on Te1), 19% on Ga and 10% on Sr. Under 40 cm⁻¹ the fit can be off by tens of cm⁻¹, and can hide a weak instability.", "A separate calculation of its harmonic spectrum, by frozen waves, found no imaginary mode at its own wavevectors.", "The remaining notes are on the crystal's structure and ground state.", "Learned potentials relaxed some other structures of this formula and put them higher, and DFT didn't calculate them, so one may still be lower."]}, "run_times": {"this_property": ["Drawing of randomly displaced supercells: 1 s on 4 vCPUs (Intel Xeon).", "r²SCAN+rVV10 single point, 104 runs: from 11 s (42 atoms, 6 k-points) to 46 s (70 atoms, 2×2×2 k-mesh) on 16 vCPUs (AMD EPYC), summing to 41 min.", "r²SCAN DFPT permittivity and Born charges with their ground state (14 atoms, 108 k-points, 256-point k-mesh for the density and further k-points of its own for the field's response): 4.3 min on 16 vCPUs (AMD EPYC).", "phono3py and FourPhonon, phonon Boltzmann transport with three-phonon scattering and randomly sampled four-phonon processes, after a fit of force constants to given forces (14 atoms, 550 three-phonon q-points): 5.4 min on 16 vCPUs (AMD EPYC).", "Together these used 13 vCPU-hours."]}}